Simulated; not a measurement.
{"formula": "PdPtAuBi", "space_group": "F-43m", "property": "band gap", "method": {"name": "HSE06, without phonons or spin–orbit coupling", "program": "dft", "known_error": "In our tests HSE06 closed several narrow gaps, of up to 0.3 eV, and an optical one of 0.75 eV. A zero can also be false where the real crystal has a lower symmetry."}, "structure": {"cell": {"a": 6.651}, "sites": [["Pd", "4a", 0, 0, 0], ["Pt", "4b", 0.5, 0.5, 0.5], ["Au", "4c", 0.25, 0.25, 0.25], ["Bi", "4d", 0.75, 0.75, 0.75]], "relaxed_in": "r²SCAN", "starting_structure": "a calculated one from the Alexandria database"}, "values": {"band_gap_eV": 0.0, "band_gap_with_spin_orbit_eV": null}, "ground_state": {"method": "r²SCAN", "program": "dft", "energy_above_hull_meV_per_atom": 109, "band_gap_eV": 0.0, "band_gap_with_spin_orbit_eV": 0.0, "magnetic_order": "none"}, "notes_on_the_results": {"notes": ["HSE06 with spin–orbit coupling wasn't run, since so plain a metal would have no gap with it either."]}, "run_times": {"this_property": ["HSE06 single point with band energies (4 atoms, 6×6×6 k-mesh, bands at 5 k-points): 13 s on 16 vCPUs (AMD EPYC)."]}}